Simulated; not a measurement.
{"formula": "LaRhTeO6", "space_group": "P-31c", "property": "Seebeck coefficient against doping and temperature", "of": {"carriers": "electrons"}, "method": {"name": "Boltzmann equation at a constant relaxation time, on HSE06's bands with spin–orbit coupling", "program": "The DFT code and BoltzTraP2 26.3.1", "known_error": "In our only tests with gaps over 1 eV in r²SCAN, on three oxides and TiCoSb, whose gaps reach 2.2 eV, it fell short of all 14 measured coefficients, typically by a third. Our tests had bands that were fitted to HSE06's levels at fewer k-points. Our checks add no k-points between the lines that a note describes, so a value can occasionally be off by several times what they show, above all where many bands cross near an edge, as in a supercell."}, "notes": ["Each mass is that of one parabolic band with as many electrons and the same conductivity or Seebeck coefficient.", "The values without an axis are for grains of all orientations side by side.", "While one sign of carrier conducts, the coefficient depends on how the relaxation time changes with energy, and not on its length. The second set of values has scattering in proportion to the density of states, which in doped crystals missed measurements by more, nearly always falling short, and sometimes had the wrong sign.", "Doping only moves the Fermi level in the static crystal's bands, which is crude at 10²¹ per cm³. Phonon drag and polarons are left out, and whether the crystal can be so doped or so heated isn't calculated.", "The remaining notes are on the crystal's structure and ground state.", "In our tests on compounds of Rh, Ir, Pd, Pt or Au with oxygen or a halogen, the gap in r²SCAN was typically 30 to 50% narrower than HSE06's, which may itself be too wide."], "caution": "Some of these results are doubtful; see the notes after them.", "structure": {"cell": {"a": 5.238, "c": 10.396}, "sites": [["La", "2b", 0, 0, 0], ["Rh", "2c", "1/3", "2/3", 0.25], ["Te", "2d", "2/3", "1/3", 0.25], ["O", "12i", 0.0135, 0.3723, 0.6457]], "relaxed_in": "r²SCAN", "starting_structure": "a calculated one from the Alexandria database"}, "values": {"net_doping_per_cm3": [1e+18, 1e+19, 1e+20, 1e+21], "seebeck_coefficient_microvolt_per_K": {"300 K": [-750, -551, -353, -151], "600 K": [-794, -596, -397, -196], "900 K": [-820, -622, -424, -224]}, "seebeck_coefficient_with_scattering_by_density_of_states_microvolt_per_K": {"300 K": [-749, -550, -351, -141], "600 K": [-773, -575, -376, -170], "900 K": [-795, -596, -397, -195]}, "seebeck_coefficient_by_axis_microvolt_per_K": {"a": {"300 K": [-755, -557, -358, -154], "600 K": [-793, -595, -396, -193], "900 K": [-816, -617, -418, -218]}, "c": {"300 K": [-712, -514, -315, -123], "600 K": [-800, -601, -404, -215], "900 K": [-857, -658, -460, -267]}}, "conductivity_over_relaxation_time_1e18_per_ohm_m_s": {"300 K": [0.0075, 0.075, 0.75, 7.8], "600 K": [0.007, 0.07, 0.7, 6.8], "900 K": [0.0058, 0.058, 0.57, 5.5]}, "conductivity_over_relaxation_time_by_axis_1e18_per_ohm_m_s": {"a": {"300 K": [0.0098, 0.098, 0.99, 10], "600 K": [0.0094, 0.094, 0.94, 9.2], "900 K": [0.0076, 0.076, 0.76, 7.2]}, "c": {"300 K": [0.0028, 0.028, 0.28, 2.3], "600 K": [0.0023, 0.023, 0.23, 2.1], "900 K": [0.0021, 0.021, 0.21, 2.0]}}, "fermi_level_above_the_conduction_band_bottom_eV": {"300 K": [-0.17, -0.11, -0.05, 0.03], "600 K": [-0.38, -0.26, -0.14, -0.01], "900 K": [-0.61, -0.43, -0.25, -0.06]}, "conductivity_mass_in_electron_masses": {"300 K": [3.8, 3.8, 3.7, 3.6], "600 K": [4.0, 4.0, 4.0, 4.1], "900 K": [4.9, 4.9, 4.9, 5.2]}, "seebeck_mass_in_electron_masses": {"300 K": [7.3, 7.3, 7.2, 6.2], "600 K": [5.1, 5.1, 5.1, 4.6], "900 K": [4.2, 4.2, 4.2, 3.9]}, "highest_power_factor_over_relaxation_time_1e10_W_per_m_K2_s": {"300 K": 18, "600 K": 26, "900 K": 27}, "doping_at_that_power_factor_per_cm3": {"300 K": 8e+20, "600 K": 1e+21, "900 K": 1e+21}, "seebeck_coefficient_at_that_power_factor_microvolt_per_K": {"300 K": -172, "600 K": -196, "900 K": -224}, "gap_of_these_bands_eV": 4.06}, "ground_state": {"method": "r²SCAN", "program": "dft", "energy_above_hull_meV_per_atom": 0, "magnetic_order": "none"}, "notes_on_the_results": {"notes": ["HSE06's levels were calculated at every k-point. A rough fit to them, from r²SCAN's bands, served only to choose the first of those k-points.", "The bands have a gap of 4.06 eV. HSE06 places f bands only roughly, so these results would be unreliable if the narrow f bands of La lay near a band edge, which this calculation doesn't tell.", "Within 0.3 eV of their bottom, the conduction bands have minima at a point near k = (0.39, 0.21, 0.42) (2 valleys), at Γ (one valley, 0.03 eV higher), at a point near k = (0.67, −0.33, 0.19) (2 valleys, 0.09 eV higher) and at M (3 valleys, 0.29 eV higher). Here k is in the reciprocal axes of the conventional cell. Valleys with a barrier of under 15 meV between them count as one. Where two bands cross, the interpolation can make the crossing look like a valley.", "The sums count the calculated bands' states within 1.2 eV of the band edges, with BoltzTraP2's limit on the Fermi function's argument (fd._FD_XMAX) set to 60. For the second set, our script finds the mean squared velocity at each energy in bins of 0.005 meV, on up to eight randomly shifted k-meshes.", "BoltzTraP2 interpolated the bands from 109 k-points that symmetry leaves distinct, and misses further points near the edges by about 3 meV. The crystal's lattice planes lie up to 10.4 Å apart, so each k-point near a band edge was put on a line of 16 across the zone, at right angles to those planes. As a check, the sums were repeated with lines of half as many, and with a Fourier series that is smoother from one line to the next, each time with other random shifts. That changes the given tables of Seebeck coefficients and conductivities by 5% or less, with a coefficient's size taken as at least 86 μV/K and at most 500.", "The highest power factor is sought among the dopings of 10¹⁷ to 10²¹ per cm³ that give the coefficient the carriers' own sign, and leave the Fermi level within 0.5 eV of the gap. At 600 and 900 K it is still rising at one of those limits."]}, "run_times": {"this_property": ["r²SCAN+SOC single point with band energies, 4 runs (18 atoms, 48 k-points): from 9 s (bands at 8 k-points) to 20 s (bands at 28 k-points) on 16 vCPUs (AMD EPYC), summing to 64 s.", "Gaussian-process model of a hybrid's correction to the bands, 4 runs: 1 s each on 4 vCPUs, summing to 4 s.", "HSE06+SOC single point with band energies, 4 runs (18 atoms, 32 k-points, light settings): from 1.8 min (bands at 3 k-points) to 3.1 min (bands at 9 k-points) on 32 vCPUs (AMD EPYC), summing to 9.2 min.", "HSE06+SOC single point with band energies, 5 runs (18 atoms, 32 k-points, light settings): from 2.9 min (bands at 3 k-points) to 9.8 min (bands at 33 k-points) on 32 vCPUs (Intel Xeon), summing to 30 min.", "BoltzTraP2, band interpolation and Boltzmann transport, 3 runs (18 atoms, 12 bands): from 26 s (57 irreducible k-points) to 33 s (109 irreducible k-points) on 4 vCPUs (Intel Xeon), summing to 87 s.", "BoltzTraP2, band interpolation and search for valleys (18 atoms, 12 bands, 34 irreducible k-points): 2 s on 4 vCPUs (Intel Xeon).", "Together these used 21 vCPU-hours."]}}